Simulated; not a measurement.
{"material": "amorphous In₁₅Se₇₇Te₈", "nominal_atomic_percent": {"In": 15.0, "Se": 77.0, "Te": 8.0}, "how_its_cells_were_made": "A learned potential (a NEP) cooled 6 melts of about 100 atoms (starting temperature 1200 K) at 0.7 K/ps, under 0.3 GPa, and another, PET-MAD, annealed them. VASP, in r²SCAN+rVV10 without spin, then relaxed each glass's atoms and volume at 0 K. The melts were cooled under a load, which was chosen to bring six trial glasses near their measured densities. So fast a quench leaves more disorder than a real glass has, and the composition may really crystallise or unmix.", "cell": "Number 5 of 6. One cell's values scatter about the glass's.", "atoms_in_the_cell": {"In": 14, "Se": 75, "Te": 8}, "structure": {"method": "A learned potential's quench, last relaxed in r²SCAN+rVV10 by our DFT code.", "cubic_cell_side_angstrom": 14.381, "positions_angstrom": {"In": [[9.25, 6.77, 3.62], [7.99, 10.33, 5.49], [5.86, 13.38, 3.06], [3.22, 5.95, 0.6], [1.05, 5.76, 3.84], [2.85, 13.17, 0.18], [4.2, 3.63, 4.39], [12.64, 7.99, 2.92], [8.77, 9.01, 14.36], [9.3, 4.72, 0.48], [12.14, 7.14, 6.57], [1.64, 2.51, 2.16], [4.58, 9.94, 1.48], [0.42, 12.37, 11.79]], "Se": [[3.04, 0.48, 9.52], [7.61, 5.75, 5.51], [11.6, 4.68, 6.93], [3.95, 3.59, 1.66], [13.02, 6.98, 12.7], [9.47, 7.69, 10.9], [14.31, 7.74, 5.1], [3.84, 5.91, 7.88], [0.98, 6.8, 1.49], [10.28, 11.15, 14.35], [3.87, 13.81, 7.65], [8.57, 14.3, 14.15], [7.98, 8.39, 7.37], [5.43, 12.58, 0.67], [9.95, 4.72, 12.36], [2.94, 4.65, 12.74], [10.81, 8.52, 4.82], [1.93, 12.81, 6.66], [0.82, 7.81, 8.78], [8.51, 1.99, 6.77], [10.02, 11.31, 3.83], [10.84, 4.62, 3.91], [3.2, 1.12, 13.15], [8.97, 2.49, 9.0], [4.99, 3.2, 6.89], [12.76, 5.31, 2.7], [5.09, 10.63, 9.02], [0.16, 1.31, 13.38], [7.53, 12.99, 8.71], [1.89, 11.11, 8.3], [11.69, 14.22, 10.88], [0.29, 9.77, 11.72], [0.03, 6.21, 10.92], [1.5, 5.83, 7.72], [0.04, 13.43, 14.19], [12.89, 2.61, 9.63], [7.28, 10.13, 1.91], [7.88, 0.45, 3.74], [4.23, 8.82, 10.12], [2.17, 14.34, 2.66], [12.04, 8.55, 8.75], [2.35, 6.48, 11.43], [11.22, 0.4, 5.07], [0.7, 2.95, 10.45], [13.85, 2.6, 0.81], [5.6, 11.64, 5.08], [5.27, 2.68, 10.5], [2.24, 2.65, 8.74], [4.0, 0.55, 4.08], [12.19, 4.83, 13.12], [7.01, 5.25, 1.7], [13.71, 13.64, 9.83], [4.98, 7.76, 0.07], [7.56, 8.13, 12.24], [3.84, 6.39, 4.05], [13.05, 10.27, 1.8], [10.42, 12.24, 10.78], [6.99, 1.71, 14.24], [10.55, 1.17, 14.01], [13.38, 14.18, 4.52], [7.12, 11.22, 10.2], [11.45, 10.84, 12.34], [1.44, 3.34, 4.69], [3.93, 10.3, 4.07], [1.68, 9.29, 6.83], [12.02, 4.76, 9.3], [0.41, 10.93, 3.22], [2.15, 10.62, 0.69], [8.99, 12.28, 6.97], [8.27, 4.71, 9.19], [10.29, 7.21, 1.1], [10.37, 2.57, 1.53], [6.25, 1.22, 6.67], [7.17, 8.48, 3.6], [3.14, 12.18, 11.77]], "Te": [[2.79, 9.69, 12.36], [7.25, 3.87, 3.83], [9.6, 9.48, 8.98], [5.58, 0.75, 12.33], [13.61, 11.74, 5.35], [4.34, 7.74, 6.09], [10.02, 13.67, 3.01], [6.57, 4.69, 11.16]]}}, "density": {"method": "The volume that VASP's r²SCAN+rVV10 gave after the learned potential's quench.", "known_error": "It was about 4% under the measured density in 32 chalcogenide glasses and films.", "g_per_cm3": 4.77}, "thermal_conductivity": {"method": "Calculated by the harmonic theory of Allen and Feldman, in r²SCAN+rVV10 without spin, by our plane-wave PAW DFT code. That relaxed the cell's atoms again at its volume, to 0.003 eV/Å, and found its force constants by perturbation theory, at 300 eV and Γ. They were interpolated to 4×4×4 wavevectors. The long-ranged forces of the Born charges are left out in this cell, where the filled and empty levels at that k-point, which may be a defect's, lie within 0.5 eV, and the levels there are smeared by 0.05 eV. A mode's diffusivity sums its couplings to the others by the heat flux, and we gave that sum's delta function a Gaussian's standard deviation of 0.35 meV, which is four spacings of the lower half of the modes. The modes have Bose–Einstein statistics, and the structure is frozen at every temperature. Anharmonicity, the long free paths of sound waves, any electrons' heat and a film's interfaces are left out.", "known_error": "It usually reads low, and it failed its check on changes. For about 35 chalcogenide glasses and films at room temperature, it gave a median of about 0.75 of the measured value, and 0.6 to 1.15 for eight in ten. Most bulk selenides read about 0.7, as did Ge₂Sb₂Te₅, the best-measured film, while one laboratory's films and two Te-rich glasses mostly read high. It followed the changes among bulk Ge–Ga–Se glasses, but among like tellurides it did worse than assuming none. Other temperatures are unchecked, and many such glasses soften or crystallise below 600 K.", "at_300_k_w_per_m_k": 0.145, "along_x_y_and_z_at_300_k_w_per_m_k": [0.156, 0.142, 0.135], "by_temperature_w_per_m_k": {"100 K": 0.134, "150 K": 0.14, "200 K": 0.143, "250 K": 0.144, "300 K": 0.145, "400 K": 0.145, "500 K": 0.145, "600 K": 0.146}}, "run_times": ["r²SCAN+rVV10 relaxation, perturbation theory and Allen–Feldman sums in our DFT code (97 atoms): 909 s on 16 vCPUs (AMD EPYC)."]}